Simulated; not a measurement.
{"material": "amorphous Nb₅₉Ta₂₄Ge₁₇ oxide", "family": "optical oxide films and glasses", "design": {"base": "Nb", "second": "Ge", "second_percent": 17, "third": "Ta", "third_percent": 24, "fourth": null, "fourth_percent": 0}, "nominal_atomic_percent": {"Ge": 4.98, "Nb": 17.28, "O": 70.72, "Ta": 7.03}, "method": "The learned potential PET-MAD-S 1.6 cooled 6 melts of about 99 atoms (starting temperature 3300 to 4100 K) at 74 to 90 K/ps, with its pressure corrected to DFT's, to 45% of their starting temperature, and then to 300 K in a few ps. r²SCAN+rVV10 then relaxed each glass's atoms and volume at 0 K. Springs kept the hot anions from pairing. So fast a quench leaves more disorder than a real glass has, and the composition may really crystallise or unmix. VASP then calculated the cells in r²SCAN+rVV10 at one k-point, without spin. A cell counts as relaxed if no force is over 0.15 eV/Å. A learned potential proposes how the ions follow a strain or a field, and directions in which it slides are pinned. That can leave one cell's modulus a fifth too high. The moduli are Voigt's averages, an upper bound. Neighbours are counted within 1.32 times the cation's usual distance to its three nearest anions, and their means are over the cations. The mean bond length averages each kind of bond's median. The formation energy is from the elements' crystals and molecules, whose runs had their own cutoff and k-meshes, with no correction. The electrons' responses are plain r²SCAN's. The spectrum is of independent electrons on a finer mesh, with the empty bands raised by HSE06's shift. Tauc's line is fitted where α is 30,000 to 200,000 per cm, and no gap is given where it ends well below the cells' lowest transitions. The index is at 633 nm, from ε∞ in a finite field, with that spectrum's dispersion.", "check_against_measurements": {"summary": "Against measurements on dense films and bulk glasses of oxides and oxynitrides, this method's mean error, and its root-mean-square error in a change, were: density 1% low and 5% (45 cases); Young's modulus 18% low and 21% (29 cases); index 1% high and 3% (34 cases); dielectric constant κ 3% low and 37% (76 cases); Tauc gap 13% low and 23% (31 cases, and 1 with no value). Over amorphous materials of all sorts, they were 1% high and 2% for 50 bond lengths, and 1% high and 13% for 53 coordination numbers. No formation energy or thermal conductivity was compared.", "properties": {"density": {"bar": "met", "least_change_taken_as_resolved": "12%"}, "Young's modulus": {"bar": "missed, with an error in a change of 21% (23% among films), against a bar of 11% and 64% for predicting no change", "least_change_taken_as_resolved": "26%"}, "refractive index": {"bar": "missed, with an error in a change of 4.1% among films, against a bar of 3.5% and 19% for predicting no change", "least_change_taken_as_resolved": "7%"}, "dielectric constant κ": {"bar": "missed, with an error in a change of 37% (45% among films), against a bar of 15% and 90% for predicting no change", "least_change_taken_as_resolved": "57%"}, "Tauc gap": {"bar": "missed, with an error in a change of 23%, against a bar of 9% and 39% for predicting no change", "least_change_taken_as_resolved": "26%"}, "mean bond length": {"bar": "missed, with an error in a change of 2.7% among films, against a bar of 2% and 22% for predicting no change", "least_change_taken_as_resolved": "4%"}, "mean coordination number": {"bar": "missed, with an error in a change of 13% (15% among films), against a bar of 10% and 69% for predicting no change", "least_change_taken_as_resolved": "17%"}}}, "density_g_per_cm3": {"mean": 4.997, "standard_error": 0.117, "cells": 6}, "youngs_modulus_gpa": {"mean": 76.274, "standard_error": 3.318, "cells": 6}, "refractive_index": {"mean": 2.113, "standard_error": 0.018, "cells": 4}, "static_dielectric_constant": {"mean": 20.913, "standard_error": 0.967, "cells": 4}, "tauc_gap_ev": {"mean": 4.255, "standard_error": 0.041, "cells": 4}, "mean_coordination": {"mean": 5.402, "standard_error": 0.097, "cells": 6}, "mean_bond_length_angstrom": {"mean": 1.931, "standard_error": 0.006, "cells": 6}, "formation_energy_ev_per_atom": {"mean": -2.71, "standard_error": 0.004, "cells": 6}, "reuss_lower_bound_on_youngs_modulus_gpa": 69.634, "neighbours": {"Ge": {"O": {"number": 4.1, "median_distance_angstrom": 1.751}}, "Nb": {"O": {"number": 5.618, "median_distance_angstrom": 1.959}}, "O": {"Ge": {"number": 0.293, "median_distance_angstrom": 1.751}, "Nb": {"number": 1.364, "median_distance_angstrom": 1.959}, "Ta": {"number": 0.581, "median_distance_angstrom": 1.955}}, "Ta": {"O": {"number": 5.81, "median_distance_angstrom": 1.955}}}, "spectrum": {"note": "Near and below the gap it includes the defect states that so fast a quench leaves.", "photon_energy_ev": [3.3, 3.8, 4.3, 4.8, 5.3, 5.8, 6.3, 6.8, 7.3], "epsilon_2": [0.0, 0.0, 0.063, 0.91, 2.888, 4.85, 5.572, 5.41, 4.916]}, "notes_on_the_results": {"remarks": ["HSE06's highest filled and lowest empty levels at Γ, which may be a defect's, lie 4.42, 4.15, 4.29, 4.21 eV apart in the cells. It puts the six levels on each side of the gap 1.08 eV further apart, on average, than r²SCAN does.", "Tauc's line is fitted to the cells' mean r²SCAN spectrum of independent electrons, raised by that much, where α is 30,000 to 200,000 cm⁻¹. α first reaches 10,000 cm⁻¹ at 4.40 eV and 100,000 cm⁻¹ at 4.90 eV.", "The cells' own indices are 2.072, 2.092, 2.141, 2.146, and those cells' mean density is 5.132 g/cm³."]}, "run_times": ["melt and quench on the learned potential PET-MAD-S 1.6 (with VASP's single points, to correct its pressure), 6 runs (99 atoms): 8,221 to 9,141 s each on 4 vCPUs (AMD EPYC).", "r²SCAN+rVV10 relaxation in VASP, 6 runs (99 atoms): 835 to 2,676 s each on 16 vCPUs (AMD EPYC, Intel Xeon).", "r²SCAN response to a field in VASP, 4 runs (99 atoms): 2,319 to 5,296 s each on 16 vCPUs (AMD EPYC, Intel Xeon).", "r²SCAN response to a field in VASP (again, by damped steps, as the Born charges had missed their sum rule), 2 runs (99 atoms): 3,129 to 4,460 s each on 16 vCPUs (AMD EPYC, Intel Xeon).", "r²SCAN+rVV10 force constants in VASP, 4 runs (99 atoms): 830 to 2,583 s each on 16 vCPUs (AMD EPYC).", "r²SCAN+rVV10 elastic constants in VASP, 6 runs (99 atoms): 1,465 to 4,673 s each on 16 vCPUs (AMD EPYC, Intel Xeon).", "HSE06 levels in VASP, 4 runs (99 atoms): 260 to 458 s each on 16 vCPUs (AMD EPYC, Intel Xeon).", "r²SCAN optical spectrum in VASP, 4 runs (99 atoms): 718 to 1,378 s each on 16 vCPUs (AMD EPYC, Intel Xeon)."]}